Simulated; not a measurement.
{"formula": "PbFeGe3O7(OH)2·H2O", "space_group": "P2_1/m", "property": "orbital make-up of the electronic states", "method": {"name": "r²SCAN+U (U = 2.5 eV on Fe), with Löwdin's projections of the states", "program": "our DFT code", "known_error": "In our tests on eleven compounds of Cr to Ni, VASP's U, which acts on other orbitals than our DFT code's, gave the d states 1 to 9 points more of the valence edge, in one made the lowest empty state another band's, and moved the d states' centre up by up to 0.4 eV and the anion's p down by up to 0.6 in the five where those were compared, while another choice of orbitals often changes a share by 10 to 60% of itself."}, "notes": ["Our DFT code projects the states on free atoms' orbitals, made orthogonal by Löwdin's method, and our own script averages over energy, so counts and shares are approximate.", "A shell's centre is the mean energy of the middle 80% of its filled states, over all its element's atoms, and its marks are the means around their 10% and 90% points. Its count includes its share of the bonds, so a formally empty shell has one too.", "What a shell has below the lowest energy that is counted, as in the 2s bands of N, O and F, is left out, so its count can be short.", "Energies are from the valence-band top, and states are counted down to −12 eV, or −17 for Pb 6s and Ge 4s. A shell may have gaps between its marks, so its centre is a mean and needn't be a level. Weight in a distant band can pull a mark far out, and the centre too.", "The U lowers the filled states of the shell that it acts on and raises the empty ones, so these figures depend on its size.", "The shares of the highest filled and the lowest empty state are means over any states that are degenerate with them. Those within 0.3 eV can differ, since a flatter band nearby can outweigh that state.", "The rest of the states lies in shells that aren't named, such as most elements' outer s, or in no orbital, as between the atoms. Most metals' empty p shells aren't projected on, so their neighbours' counts and shares take in part of that weight.", "These states are calculated without spin–orbit coupling, which would split Pb 6p.", "The remaining notes are on the crystal's structure and ground state.", "In our tests on oxides, the gap in r²SCAN with a U missed measured ones by 0.5 eV on average, and was about as often too wide as too narrow.", "With spin–orbit coupling a gap in r²SCAN+U is usually too narrow, so it needn't be nearer the real one than the gap without.", "r²SCAN+U can choose the wrong magnetic order, or give one to a crystal that really has none."], "caution": "The crystal's structure or ground state is in some doubt; see the notes after the results.", "structure": {"cell": {"a": 5.414, "b": 13.59, "c": 5.91, "beta": 111.95}, "sites": [["Pb", "2e", 0.3234, 0.25, 0.149], ["Fe", "2a", 0, 0, 0], ["Ge", "2d", 0.5, 0, 0.5], ["Ge", "4f", 0.0023, 0.629, 0.4639], ["O", "2e", 0.0735, 0.25, 0.4739], ["O", "2e", 0.6834, 0.25, 0.9559], ["O", "4f", 0.1387, 0.1129, 0.8514], ["O", "4f", 0.1596, 0.0616, 0.3749], ["O", "4f", 0.3469, 0.6111, 0.5999], ["O", "4f", 0.3965, 0.5565, 0.1893], ["H", "4f", 0.3457, 0.6906, 0.1447], ["H", "4f", 0.4552, 0.0601, 0.867]], "relaxed_in": "r²SCAN+U (U = 2.5 eV on Fe)", "starting_structure": "a measured one from the Crystallography Open Database"}, "values": {"filled_shells": {"Pb 6s": {"electrons_per_atom": 1.9, "centre_eV": -6.44, "lower_mark_eV": -8.7, "upper_mark_eV": -1.8}, "Pb 6p": {"electrons_per_atom": 0.8, "centre_eV": -4.54, "lower_mark_eV": -6.5, "upper_mark_eV": -2.9}, "Fe 3d": {"electrons_per_atom": 6.2, "centre_eV": -3.03, "lower_mark_eV": -5.8, "upper_mark_eV": -0.1}, "Ge 4s": {"electrons_per_atom": 0.6, "centre_eV": -9.18, "lower_mark_eV": -10.6, "upper_mark_eV": -6.5}, "Ge 4p": {"electrons_per_atom": 1.0, "centre_eV": -6.11, "lower_mark_eV": -8.5, "upper_mark_eV": -3.9}, "O 2p": {"electrons_per_atom": 5.0, "centre_eV": -4.46, "lower_mark_eV": -8.3, "upper_mark_eV": -2.4}, "H 1s": {"electrons_per_atom": 0.3, "centre_eV": -8.21, "lower_mark_eV": -9.5, "upper_mark_eV": -5.1}}, "shares_within_0.3_eV_of_the_valence_band_top_percent": {"Fe 3d": 94, "O 2p": 3, "Ge 4s": 1, "the rest": 2}, "shares_within_0.3_eV_of_the_conduction_band_bottom_percent": {"Ge 4s": 25, "Pb 6p": 23, "O 2p": 15, "Ge 4p": 4, "H 1s": 4, "Fe 3d": 4, "Pb 6s": 1, "the rest": 25}, "shares_of_the_highest_filled_state_percent": {"Fe 3d": 94, "O 2p": 3, "Ge 4s": 1, "the rest": 2}, "shares_of_the_lowest_empty_state_percent": {"Pb 6p": 33, "Ge 4s": 18, "O 2p": 9, "Ge 4p": 7, "Fe 3d": 3, "H 1s": 2, "the rest": 28}}, "ground_state": {"method": "r²SCAN+U", "program": "our DFT code", "energy_above_hull_meV_per_atom": 0, "magnetic_order": "antiferromagnetic"}, "notes_on_the_results": {"notes": ["The remaining notes are on the crystal's structure and ground state.", "The electrons with a U may settle in several states, and this is the lowest that a search found in this cell.", "The ground state's band edges weren't searched for again with spin–orbit coupling, so its gap with that may be too wide."]}, "run_times": {"this_property": ["Our DFT code, r²SCAN+U single point with density of states (76 atoms, 45 k-points, 220-point k-mesh for the density of states, spin-polarised): 8.6 min on 16 vCPUs (AMD EPYC)."]}}